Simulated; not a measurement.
{"formula": "CaPbMnSe3", "space_group": "Cmcm", "property": "Bader charges", "method": {"name": "r²SCAN+rVV10, with Bader's analysis of the density", "program": "our DFT code", "known_error": "In our tests on over 100 crystals, our DFT code's and VASP's mean charges of an element differed by 0.01 e in the median, and by about 0.3 e at most, in perchlorates, where our DFT code's match a calculation with all the electrons."}, "notes": ["Sites are numbered by element in the order of the structure's list, and are given only where an element's atoms differ by 0.05 e or more.", "A Bader charge is not an oxidation state: in a salt it's usually smaller, and in an alloy it also counts how the atoms share the space.", "Our own script averages the atoms' charges, and gives any maximum of the density on a bond between two like atoms of a non-metal or metalloid to those atoms.", "The values leave out spin–orbit coupling.", "The remaining notes are on the crystal's structure and ground state.", "Without spin–orbit coupling, the gap in r²SCAN+rVV10 of a compound of Pb, Bi or Po can be far wider than the real one, as it is in PbTe and Bi₂Te₃.", "With spin–orbit coupling a gap in r²SCAN+rVV10 is usually too narrow, so it needn't be nearer the real one than the gap without.", "r²SCAN+rVV10 can choose the wrong magnetic order, or give one to a crystal that really has none."], "caution": "The crystal's structure or ground state is in some doubt; see the notes after the results.", "structure": {"cell": {"a": 4.13, "b": 13.602, "c": 11.087}, "sites": [["Ca", "4a", 0, 0, 0], ["Pb", "4c", 0, 0.2369, 0.25], ["Mn", "4c", 0, 0.5259, 0.25], ["Se", "4c", 0, 0.9194, 0.25], ["Se", "8f", 0, 0.3584, 0.5756]], "relaxed_in": "r²SCAN+rVV10", "starting_structure": "a calculated one from the Open Quantum Materials Database"}, "values": {"mean_charges_e": {"Ca": 1.48, "Pb": 1.03, "Mn": 0.99, "Se": -1.17}, "charges_of_unlike_sites_e": {"Se1": -1.21, "Se2": -1.15}, "mean_basin_volumes_Å3": {"Ca": 13.6, "Pb": 25.9, "Mn": 13.9, "Se": 34.1}}, "ground_state": {"method": "r²SCAN+rVV10", "program": "our DFT code", "energy_above_hull_meV_per_atom": 93, "magnetic_order": "antiferromagnetic"}, "notes_on_the_results": {"notes": ["The remaining notes are on the crystal's structure and ground state.", "The ground state's band edges weren't searched for again with spin–orbit coupling, so its gap with that may be too wide."]}, "run_times": {"this_property": ["Our DFT code, r²SCAN+rVV10 single point with Bader charges (24 atoms, 72 k-points, spin-polarised): 37 s on 16 vCPUs (AMD EPYC)."]}}